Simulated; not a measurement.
{"formula": "Sr4Cu2O7", "space_group": "P2_1/c", "property": "point defect", "of": {"defect": "C on O's site", "site": ["O", "4e", 0.0007, 0.5066, 0.7749]}, "method": {"name": "r²SCAN supercell at one k-point, searched from several starting structures in PBEsol, corrected for its size, and set against HSE06's band edges", "program": "VASP 6.6.1, with our DFT code for the band edges and the permittivity, and pydefect 0.10.1 for the correction", "known_error": "Twenty-four acceptors' levels were 0.26 eV from measured ones on average, and mostly too deep; formation energies were 0.5 eV off for Schottky and Frenkel pairs, nearly all in halides, and a like calculation of neutral oxygen vacancies was 0.8 eV off."}, "notes": ["Charges from +2 to −2 were calculated, in a supercell of 104 atoms whose images lie 10.9 Å apart. There, at one mean-value k-point, away from Γ, VASP relaxed 13 defect structures with PBEsol, and then, with r²SCAN, the best at each charge that the defect held. A relaxation stops, often at its first step in the second functional, once it is predicted to gain under 4 meV more in the first or 8 meV in the second, and that gain is counted. One that runs out of steps may have up to 50 meV left. The size correction (after Kumagai and Oba) uses a static permittivity of 11.6 to 16.5 by axis. Of two sites it is on the one that is lowest at a charge of −2, by 1.17 eV in PBEsol. Its other charges were started only there, and on another site its levels may differ. Of the four sites that O has, only three were calculated.", "Only the nearest neighbours are listed, so longer bonds may be left out.", "The remaining notes are on the crystal's structure and ground state.", "In our tests on oxides and fluorides of Cu or Ag that is beyond divalent, the gap in r²SCAN was typically 45 to 65% narrower than HSE06's, which may itself be too wide."], "caution": "Some of these results are doubtful; see the notes after them.", "structure": {"cell": {"a": 6.711, "b": 5.449, "c": 10.74, "beta": 113.7}, "sites": [["Sr", "4e", 0.2876, 0.2247, 0.2051], ["Sr", "4e", 0.2876, 0.7339, 0.4397], ["Cu", "4e", 0.0006, 0.2437, 0.3831], ["O", "2a", 0, 0, 0], ["O", "4e", 0.0007, 0.5066, 0.7749], ["O", "4e", 0.3081, 0.7277, 0.1892], ["O", "4e", 0.3092, 0.2361, 0.4646]], "relaxed_in": "r²SCAN", "starting_structure": "a calculated one from the Materials Project"}, "values": {"host_band_gap_eV": 2.17, "stable_charges": [2, 1], "further_charges_may_be_stable": true, "transition_levels": [{"charges": "+2/+1", "above_valence_band_eV": null, "below_conduction_band_eV": null}], "formation_energy_with_fermi_level_at_valence_band_top_eV": {"+2": 4.79, "+1": null}, "formation_energy_with_fermi_level_in_mid_gap_eV": 6.96, "growth_for_these_energies": {"chemical_potentials_from_elements_at_0_K_eV": {"C": -4.69, "O": -0.77}, "in_equilibrium_with": ["solid SrCu₂O₄ (structure by analogy)", "solid Sr₂CuO₃ from the Materials Project", "solid SrCO₃ from the Materials Project"]}, "unpaired_electrons": {"+2": 0, "+1": 1}}, "ground_state": {"method": "r²SCAN", "program": "our DFT code", "energy_above_hull_meV_per_atom": 0, "magnetic_order": "none"}, "notes_on_the_results": {"notes": ["Aligned by the mean electrostatic potential, HSE06's valence-band top lies 0.77 eV below r²SCAN's, and its conduction-band bottom 0.35 eV above r²SCAN's, whose gap is 1.05 eV with the supercell's settings. Unless it is said below, a deep level stays put while those edges move, so its depth changes by that edge's shift.", "It isn't known whether the defect can turn negative.", "At a charge of +2, it has 1 O at 1.19 Å, 1 Cu at 1.76 Å and 1 Sr at 2.65 Å, where O had 2 Cu at 1.79 to 2.17 Å and 4 Sr at 2.47 to 2.68 Å (of which 3 Sr are now 3.09 to 4.04 Å away and 1 Cu is now 3.55 Å away), and lies 1.7 Å off the site. At a charge of +1 the defect has the localised electron. 31% of its orbital is on one Cu, with 29% in all on four O and 6% on another Cu, up to 5.6 Å away. The first Cu's 5 bonds to O, of 1.86 to 2.15 Å, change by between −0.04 and +0.06 Å. Farther out, one O at 4.49 Å moves most, by 0.19 Å.", "By these energies the crystal can't form from O₂ at 1000 K and 1 bar (−1.10 eV for O), so the growth that needs the least of that gas is taken, whether or not it is the best.", "The following capture's numbers are only for information, and aren't settled, since the energy of one of its two charges isn't. At a charge of +1 the defect can capture a hole from the valence-band top, which frees 1.32 eV. The atoms then move, by 2.5 amu^½ Å in mass-weighted distance, and give 0.22 eV to phonons, so the emission peaks at 1.10 eV. Of that relaxation, 0.09 eV is the correction for the cell's size, mostly for the ions' polarisation beyond it. The motion and its forces are only those within the cell. By the forces that set off that motion, the phonons' mean energy is 72 meV, and so the Huang–Rhys factor is 3.0. That makes the band 0.29 eV wide at half its height in the cold, and 0.31 eV at 300 K. The two states' parabolas cross 1.4 eV up, which is the classical barrier to capture without light. Any error in HSE06's gap passes into these energies.", "It didn't settle on every site, so a lower one may have been missed.", "At a charge of +1 the electron is loosely trapped. In our tests such ones came out up to 1.1 eV deeper than in HSE06, so that charge's energy and levels aren't settled. Whether a charge more negative than +1 is stable isn't known, since that turns on an energy that this method can't give.", "These numbers aren't settled, and are only for information. With the Fermi level at the valence-band top, the formation energy came out at 6.11 eV at a charge of +1 and 8.11 eV or less at 0. A bound isn't a run's energy, but that of the next charge with a weakly bound carrier added. A localised carrier's energy is from an orbital of the distorted cell without it, and moves with its band edge from r²SCAN to HSE06. Counted from the valence-band top, the runs put the level (+2/+1) at 1.32 eV."]}, "run_times": {"this_property": ["Our DFT code, r²SCAN single point (26 atoms, 36 k-points): 17 s on 4 vCPUs (AMD EPYC).", "Our DFT code, HSE06 single point with band energies (26 atoms, 50 k-points, bands at 5 k-points): 6.5 min on 16 vCPUs (AMD EPYC).", "Our DFT code, r²SCAN single point with band energies (26 atoms, 64 k-points, bands at 4 k-points): 11 s on 16 vCPUs (Intel Xeon).", "Our DFT code, r²SCAN DFPT Γ-point phonons, permittivity and Born charges with their ground state (26 atoms, 72 k-points, further k-points of its own for the field's response): 2.9 min on 16 vCPUs (AMD EPYC).", "pydefect, finite-size charge corrections, 17 runs: 2 to 9 s each on 4 vCPUs (AMD EPYC), summing to 55 s.", "Its runs, timed or not, include those on the perfect crystal, and any on an element, but not those behind its hull of competing phases."]}}